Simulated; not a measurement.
{"formula": "Ce3BeCrS7", "space_group": "P6_3", "property": "effective masses", "method": {"name": "r²SCAN without spin–orbit coupling or phonons, as the bare bands' conductivity masses, averaged over each edge's carriers at 300 K", "program": "The DFT code and BoltzTraP2 26.3.1"}, "notes": ["A carrier's mass is the harmonic mean over directions.", "The distance to the next band is the least at one k-point, among the states within 0.1 eV of the edge.", "A density-of-states mass is that of one band with both spins which would hold as many carriers.", "The moments are held in their order, which a real crystal may have lost at 300 K. Another order, even of nearly the same energy, can halve or double a heavy mass.", "Values are capped at 50 mₑ. A heavier mass is only rough, and the interpolation's noise can make it far too light.", "Coordinates of k are in the reciprocal axes of the conventional cell.", "The remaining notes are on the crystal's structure and ground state.", "r²SCAN leaves the 4f electron of trivalent Ce at the Fermi level, which can make an insulator a metal. A partly filled 4f shell has several states in r²SCAN, and a calculation can end in one that is up to 0.1 eV per atom above the lowest.", "Beside the open 4f shell of trivalent Ce, Eu or Yb, the gap in r²SCAN usually opens at the 4f levels, and was 4 to 8 times too narrow in our tests on five oxides.", "r²SCAN can choose the wrong magnetic order, or give one to a crystal that really has none."], "caution": "Some of these results are doubtful; see the notes after them.", "structure": {"cell": {"a": 10.032, "c": 5.989}, "sites": [["Ce", "6c", 0.1442, 0.3905, 0], ["Be", "2b", "1/3", "2/3", 0.4126], ["Cr", "2a", 0, 0, 0.309], ["S", "2b", "1/3", "2/3", 0.7639], ["S", "6c", 0.0829, 0.2185, 0.5622], ["S", "6c", 0.1093, 0.5889, 0.2836]], "relaxed_in": "r²SCAN", "starting_structure": "a calculated one from the Materials Project"}, "values": {"electron_mass_mₑ": 5.0, "electron_masses_by_direction_mₑ": {"in the ab plane": 13, "along c": 2.3}, "electron_density_of_states_mass_mₑ": 3.9, "effective_density_of_conduction_states_at_300_K_per_cm3": 1.9e+20, "conduction_bottom_at": "near k = (0.02, 0, 0.1)", "distance_to_the_next_conduction_band_of_its_spin_eV": 0.0, "distance_to_the_conduction_bottom_of_the_other_spin_eV": 0.11, "hole_mass_mₑ": "over 50", "hole_masses_by_direction_mₑ": {"in the ab plane": "over 50", "along c": "over 50"}, "hole_density_of_states_mass_mₑ": 24, "effective_density_of_valence_states_at_300_K_per_cm3": 3e+21, "valence_top_at": "near k = (0.33, 0.33, 0.17)", "distance_to_the_next_valence_band_of_its_spin_eV": 0.0, "distance_to_the_valence_top_of_the_other_spin_eV": 1.21}, "ground_state": {"method": "r²SCAN", "program": "dft", "energy_above_hull_meV_per_atom": 23, "magnetic_order": "ferrimagnetic", "kind_of_order_is_decided_in_this_method": false}, "notes_on_the_results": {"notes": ["Holes, whose edge lies at a point near k = (0.33, 0.33, 0.17): 230 mₑ in the ab plane and 280 along c, with a harmonic mean of 250. Their density-of-states mass, that of one band with both spins which would hold as many carriers as all their valleys do, is 24.0 mₑ. At the edge's own wavevector, the next band of its spin lies 0.03 eV lower. Among the states within 0.1 eV of the edge, that vertical distance falls to zero. The other spin's edge lies about 1.21 eV lower.", "HSE06 puts the valence top at Γ, so the holes' masses may differ from these.", "The gap of these bands, 0.28 eV, is well under HSE06's, 2.09, but HSE06 can overstate the gaps of such compounds, so either may be the nearer.", "The real crystal may be a metal, without these band edges.", "The conduction band may be cerium's 4f, which r²SCAN misplaces.", "The remaining notes are on the crystal's structure and ground state.", "The magnetic order is undecided, since the lowest states are too close to rank with confidence.", "In its magnetic order, a distortion shifts atoms by up to 0.01 Å, which is averaged out in the structure that is given."], "on_the_method": {"known_error": "We have no test on magnets or on bands as narrow as its electrons' and holes', whose masses depend strongly on the functional, and whose real carriers often hop as small polarons."}}, "run_times": {"this_property": ["r²SCAN single point with band energies, 7 runs (24 atoms, 112 k-points, spin-polarised): from 10 min (bands at 4 k-points) to 17 min (bands at 320 k-points) on 16 vCPUs (AMD EPYC), summing to 93 min.", "BoltzTraP2, band interpolation and Boltzmann transport (24 atoms, 10 bands, 210 irreducible k-points): 13 s on 4 vCPUs (AMD EPYC).", "Together these used 25 vCPU-hours."]}}